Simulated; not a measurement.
{"film": "Ru", "face": "Ru(0001)", "precursor": "Ru(PF3)5", "co_reactants": ["CH3CH2I", "H2"], "about": "A calculated cycle of thermal atomic layer deposition (ALD), in growth on one face of the film itself, so it says nothing of nucleation on another material. Its values are calculated, and use a measurement only where they say so. The precursor and the process may never have been tried, and volatility wasn't calculated. * marks an adsorbed species, (g) a gas and (s) a solid. Formulas show which atoms are joined, and no multiple bonds.", "caveat": "In rev-vdW-DF2's tests of this slab with Cl, CO and an adatom, a finer k-mesh than the energies' moved an energy of adsorption by up to 0.01 eV (0.5%), a wider cell (where the site was the same) by 0.01 eV (0.6%), and more held layers by 0.07 eV (3.3%), where the percentages are of those energies' mean size.", "series": ["Thermal ALD on Ru(0001) with CH3CH2I and then H2, in which the metal's precursor changes", "Thermal ALD on Ru(0001) from Ru(PF3)5, in which the co-reactant changes", "Thermal ALD from Ru(PF3)5 and CH3CH2I and then H2, in which the film or its face changes"], "conditions": "Ru(PF3)5 at 10 Pa for 2 s, then CH3CH2I at 100 Pa for 10 s, then H2 at 100 Pa for 10 s, each followed by 5 s in vacuum.", "method": {"slab": "The slab was cut from the crystal at rev-vdW-DF2's lattice (a = 2.711, c = 4.276 Å), and is 6.4 Å thick, with its lowest 50% of atoms held.", "dft": "Plane-wave PAW DFT in our DFT code. Each adsorbed fragment and each step was calculated alone on a slab about 11 to 14 Å wide. Learned potentials proposed poses and paths, and rev-vdW-DF2 gave the structures and the adsorbates' harmonic vibrations. r²SCAN+rVV10, optB88-vdW and RPBE are single points on those. optB88-vdW is close kin to rev-vdW-DF2, so their agreement shows little. RPBE has no dispersion, and can leave a molecule unbound on those structures, which acts as a false barrier to its landing, so its kinetics means little for bulky precursors.", "network": "The steps were listed by rule: the loss of each ligand, the scissions of small fragments, chosen transfers of H and of ligands, and the ways to volatile products. A step outside that list may be faster. A metal complex or silane that any of our cycles doses is taken only in the pose in which it lands, even where a step makes it on the face. Some have a form that is lower by 0.2 to about 2 eV, so such a step can be far too slow. A larger ligand breaks down only by the one or two routes that a rough search with the learned potential PET-MAD found easiest, and takes H in one order. That choice matters: for one Ru precursor, adding other cycles' carbon fragments cut the growth 7 to 600 times, and the precursor's own deposition thousands of times.", "rates": "Harmonic transition-state theory, on the adsorbates' own modes less a saddle's lowest, with those under 50 cm⁻¹ raised to that, and ideal gases with their full entropy. There's no tunnelling, and equivalent paths count once. Diffusion and a molecule's landing in its adsorbed state are assumed to have no barrier. An atom joins or leaves a solid, with no barrier, as a bare adatom. On a flat face a lone one usually lies well above the solid, so the last ligand may leave more easily at a real step or island. A metal atom can also do so with one of the face's O, as at a kink, and in a further run with one halogen. Either can give etching, which may or may not be real. Where DFT's layers of a compound film's own elements, or of Al or Zn, gather into islands, atoms also pass straight between those and the solids, which can speed etching as well as growth, though a step's values are a lone adatom's. Other atoms first have to leave theirs.", "simulation": "Our own mean-field rate equations, with 15 sites a nm² and nothing fitted to measurements, ran from the clean face for up to 100 cycles. Residues can go on building up for thousands, so even a growth that isn't marked as still changing may later fall, or stop. By-products never return, one with a metal, Si or B but no C or H leaves no faster than its vapour pressure in that functional allows (where it isn't also a reactant, and the calculated solids and 100 Pa of O2 can make it up; RPBE's is often many powers of ten above the others', and can give false etching), and the face keeps its structure. In a cycle, residues stay on top and block the face, and a solid that their chemical potentials favour is only noted. The precursor was also run by itself, on the steps that all its cycles on this face share, and once more with its metal's carbides, nitrides, oxides and phosphides free to grow and one atomic layer of the film within reach. Any carbon of its own can also become graphite, with no barrier, in a third such run, and in no other. In those three its own O, and its N except on a nitride, are crowded as its other fragments are. No other solid has a surface of its own, so the model can miss the growth of an oxide that ends a real window. The cycles ended sooner only where they repeated exactly, or were very slow to integrate. Any others are marked as still changing if their deposit varied by over 5% plus 0.005 atoms a nm² in the last 30, unless they swing. A swing's mean can depend on the time steps. Bare foreign adatoms that are under 1e-20 a site name no solid, unless the face also holds islands of them, or bare carbon chains. A gas whose solids weren't calculated is assumed to have another halide's vapour pressure: RuF3 takes RhF3's. In rev-vdW-DF2 at 300 °C, 37 pairs of one metal's like chlorides, bromides and iodides, of which at least one was under 100 Pa, differed by a mean 0.8 powers of ten (6% of the free energy of vaporisation), and Mo's and Rh's fluorides by up to 4.", "crowding": "A fragment's binding weakens as in DFT's layers of it, or of one with the same two or more atoms other than H, and steeply beyond the densest, which a small cell can make too sharp for a large ligand. Any other, and NH3, is raised by the layer's spreading pressure times its van der Waals footprint, and if it's volatile by at most its binding. Any attraction in DFT's layers is left out, unless single atoms gather into islands. A gas with a calculated vapour pressure counts as volatile above 1e-4 Pa, a sharp switch that can itself start or stop the growth. Only this cycle's own layers lend their curves, so another cycle on this face may crowd the same fragment differently. A molecule that may lie on top of the layer takes almost no room, so one that evaporates slowly can pile up past a layer. A metal complex's saddle is raised as its reactants are, and any other by the mean of its two sides. There are no hydrogen bonds between unlike species, so NH3 and H2O are hindered too much. In 5678 of our rev-vdW-DF2 calculations of a fragment or a saddle in a layer of another, made after this rule was chosen, the mean rise was 0.52 eV, and 0.80 eV by this rule, whose mean error was 0.50 eV (77% of the rises' mean size). 40% of those layers were of O, CO, Cl or F, and 75% on pure metals. A full layer can jam, since a step's products need their whole size in it, which can give a false lack of growth. Growth can be very sensitive to those sizes: making one residue 7% smaller cut one cycle's a hundredfold, and giving fragments that differ only in H their own sizes, in place of one, moved some onsets by over 200 K, in several functionals alike. The model also assumes that H crowds only H, that bare metal atoms crowd only each other, that a co-reactant's own O, N, halogen, Si, B, Al or Zn species crowd only each other (but for O beside a halide or oxide precursor), and that all the rest crowd each other. In DFT's layers those groups do crowd each other. The assumption stands in for a real layer's defects and for reactions on top of it, so the groups' amounts can add up to more than a real face holds. One further run has a single group. Where a layer was calculated in two cells, and its lone fragment binds more strongly in the wider one than in the narrower, that gain is left out, as is any smaller repulsion."}, "checks_against_measurements": ["This model missed our pass mark against published processes (70% of each outcome right, and temperatures within 50 K, better than guessing their median and 75% in order). So did an earlier version, whose cases guided its changes. It ran at its own doses, on flat faces, and is fitted to no case, but wasn't built blind to any. Growth counted, self-limited or not, at any temperature that the paper tried, unless one foreign solid stayed favoured. The figures are rev-vdW-DF2's. Its new cases are too few for a pass. Of 6 processes that grew the metal, it grew it in 3, but all of those are just old cases with one more dose. In 6 that grew an oxide or a nitride, it grew no metal, but nothing else either. For 7 precursors, its temperatures of decomposition were a mean 219 K from the published ones (42% of the absolute temperature; +162 K with its sign), or 120 K (23%; +40 K) if their carbon can become graphite, against 85 K for guessing their median. Many of the published ones are only upper bounds, and one is disputed. On the old cases, which are no test of the changes, it grew the metal in 19 of the 24 that did (RPBE in 4, and rev-vdW-DF2 in 2 if every adsorbate crowds every other), and wrongly in 3 of the 11 that didn't. It was off by 78 K (16%; +58 K) in 18 lowest reported temperatures of growth, against 47 K for guessing, and by 267 K (50%; +255 K) in 8 of decomposition, or 126 K (24%; +37 K) with graphite, against 86 K. Temperatures outside 50 to 650 °C count as those ends, and without graphite 9 of the 15 precursors didn't decompose below 650 °C. Most of the processes that grew the metal burn the ligands of Ru, Rh or Ir, and none confirms the model's growth from a chloride, or of a silicide or an aluminide.", "Against the tabulated enthalpies of 26 whole reactions of 12 precursors (halides, carbonyls and RuO₄), for each molecule of precursor, the mean absolute error was 1.57 eV (47% of the mean size) in rev-vdW-DF2, 1.59 (47%) in r²SCAN+rVV10, 1.94 (57%) in optB88-vdW and 1.76 (52%) in RPBE. Every one was too far uphill in every method, so the methods' spread doesn't show this error. VASP repeated three of them in all but RPBE, and was a further 0.05 to 0.36 eV uphill (2% to 13% of the error). In rev-vdW-DF2, 93 differences between them of over 0.3 eV (5.1 on average) were 15% off, and 95% had the right sign. So rev-vdW-DF2 missed our pass mark (0.5 eV and 15%). For 3 that burn two precursors' ligands, the mean absolute error was 5.53 eV (8.9% of the mean size) in rev-vdW-DF2, 4.46 (7.1%) in r²SCAN+rVV10, 5.67 (9.1%) in optB88-vdW and 4.88 (7.8%) in RPBE. So rev-vdW-DF2 missed our pass mark (the same).", "Against 15 barriers of small molecules on Ru, Rh, Ir and NiAl, derived from measurements (three are those of functionals that match molecular beams, one of them RPBE), the mean absolute error was 0.41 eV (46% of the mean size) in rev-vdW-DF2, 0.50 (55%) in r²SCAN+rVV10, 0.35 (39%) in optB88-vdW and 0.16 (18%) in RPBE. On average rev-vdW-DF2 put the 7 from the gas 0.56 eV (77%) too low, the 5 splittings on the surface 0.29 eV (31%) too low and the 3 recombinations 0.28 eV (22%) too high. In rev-vdW-DF2, 29 differences between them of over 0.2 eV (0.87 on average) were 58% off, and 86% had the right sign. So rev-vdW-DF2 missed our pass mark (0.2 eV and 25%, with differences under 50% off and 85% right in sign). RPBE met it. Trends between faces are barely tested. No measured case had a halogen, a precursor or a large ligand, or was on Mo or a silicide.", "Against 9 binding energies of H, O and small molecules on Ru, Rh and Ir, derived from measurements, the mean absolute error was 0.33 eV (29% of the mean size) in rev-vdW-DF2, 0.49 (43%) in r²SCAN+rVV10, 0.33 (29%) in optB88-vdW and 0.29 (25%) in RPBE. In rev-vdW-DF2, all of them were too strong. RPBE's error is mostly that of NH₃ and two alkanes, which it binds too weakly or not at all. In rev-vdW-DF2, 7 differences between them of over 0.2 eV (0.61 on average) were 25% off, and 100% had the right sign. So rev-vdW-DF2 missed our pass mark (0.2 eV and 25%, with differences under 50% off and 85% right in sign). Trends between faces are barely tested. No measured case had a halogen, a precursor or a large ligand, or was on Mo or a compound."], "this_network": {"fragments": 48, "steps": {"with a saddle": 50, "with an estimated top": 3, "dropped, since a fragment of theirs falls apart by itself": 3}, "layers": 10}, "how_steps_are_given": "Each functional's list is the reaction energy and the barrier (electronic, in eV), and log10 of the rate constant per second at 200, 300 and 400 °C. All are for the bare face, and count from reactants that lie apart, so crowding changes them. A rate is the constant times each reactant's coverage, and a landing's is for one site at its dose's pressure. The bonds and the prefactor are rev-vdW-DF2's, and the prefactor goes with the electronic barrier at 300 °C. The lists of fastest steps rank only scissions, chosen transfers and desorption, and not additions or most other reverse steps, which may be faster.", "cycle": {"simulation": "rev-vdW-DF2's at 400 °C", "outcome": "no growth of Ru, with solid C favoured", "route": "A closed route for one unit of film, which doesn't run at any useful rate. It's pieced together from the commonest steps in any of that simulation's cycles, with a preference for taking up a co-reactant and for ordinary by-products.", "net": {"reaction": "Ru(PF3)5(g) + 3 CH3CH2I(g) + 15 H2(g) → Ru(s) + 3 C2H4(g) + 5 PH3(g) + 15 HF(g) + 3 HI(g)", "electronic energy, and free energy at 200, 300 and 400 °C with each gas at 1 bar, in eV": {"rev-vdW-DF2": [12.68, 6.72, 5.39, 4.09], "r²SCAN+rVV10": [14.19, 8.24, 6.91, 5.61], "optB88-vdW": [13.35, 7.39, 6.06, 4.76], "RPBE": [9.55, 3.6, 2.27, 0.97]}, "agreement": "The functionals agree on the sign at 300 °C, where they differ by up to 4.64 eV, or 90% of its mean size.", "by_other_methods": {"about": "Enthalpy at 298 K, partly from measurement. The gases and the solid's free atoms are in each method, in Gaussians, with rev-vdW-DF2's vibrations. The atoms condense by their elements' measured enthalpies of sublimation (CRC Handbook, 2000), and a compound forms from its elements in rev-vdW-DF2. It has no spin–orbit coupling, whose lowering of a heavy atom would put deposition further downhill. No rate or simulation uses it. Against the tabulated enthalpies of 12 reductions of gaseous halides and oxides by H₂, the mean absolute error was 0.46 eV (20% of the mean size) in ωB97M-V, 0.55 (23%) in ωB97M(2) and 0.35 (15%) in CCSD(T). So ωB97M-V missed our pass mark (0.5 eV and 15%). On the 26 reactions by which the slabs' methods were checked, the mean absolute error was 0.72 eV (21% of the mean size) in ωB97M-V, 0.85 (25%) in ωB97M(2) and 0.32 (9.4%) in CCSD(T). On the 3 that burn ligands, the mean absolute error was 1.68 eV (2.7% of the mean size) in ωB97M-V, 1.68 (2.7%) in ωB97M(2) and 0.32 (2.1%) in CCSD(T) (on the 1 that gave a value). No scored case had Rh or Ir.", "enthalpy_at_25_°C_eV": {"CCSD(T)": 11.86, "ωB97M-V": 12.34, "ωB97M(2)": 12.78}}}, "doses": [{"dose": "Ru(PF3)5", "sum": "Ru(PF3)5(g) → Ru(s) + 15 F* + 5 P*", "steps": [{"step": "Ru(PF3)5(g) → Ru(PF3)5*", "rev-vdW-DF2": [-0.51, 0.0, 3.5, 2.9, 2.4], "r²SCAN+rVV10": [-0.79, 0.0, 3.5, 3.5, 3.5], "optB88-vdW": [-0.74, 0.0, 3.5, 3.5, 3.5], "RPBE": [0.42, 0.42, -6.3, -5.2, -4.5]}, {"step": "Ru(PF3)5* → Ru(PF3)4* + PF3*", "rev-vdW-DF2": [-2.85, 0.44, 6.7, 7.5, 8.1], "r²SCAN+rVV10": [-3.44, 0.15, 9.8, 10.0, 10.2], "optB88-vdW": [-2.67, 0.4, 7.1, 7.8, 8.3], "RPBE": [-1.14, 1.64, -6.1, -3.1, -1.0], "bonds_at_the_saddle": "Ru–P 2.33 Å", "log10_prefactor": 11.4}, {"step": "Ru(PF3)4* → Ru(PF3)3* + PF3*", "rev-vdW-DF2": [-1.27, 0.03, 11.9, 11.9, 11.9], "r²SCAN+rVV10": [-1.18, 0.01, 12.0, 12.1, 12.1], "optB88-vdW": [-1.29, 0.05, 11.7, 11.7, 11.8], "RPBE": [-1.86, 0.07, 11.4, 11.5, 11.6], "bonds_at_the_saddle": "Ru–P 2.37 Å", "log10_prefactor": 12.2}, {"step": "Ru(PF3)3* → Ru(PF3)2* + PF3*", "rev-vdW-DF2": [-0.15, 0.42, 8.2, 8.9, 9.5], "r²SCAN+rVV10": [-0.29, 0.38, 8.6, 9.3, 9.8], "optB88-vdW": [-0.1, 0.4, 8.3, 9.0, 9.6], "RPBE": [0.03, 0.57, 6.5, 7.5, 8.3], "bonds_at_the_saddle": "Ru–P 3.30 Å", "log10_prefactor": 12.6}, {"step": "Ru(PF3)2* → Ru(PF3)* + PF3*", "rev-vdW-DF2": [-0.6, 8.4, 9.1, 9.6], "r²SCAN+rVV10": [-0.61, 0.47, 7.4, 8.3, 8.9], "optB88-vdW": [-0.58, 0.35, 8.8, 9.4, 9.9], "RPBE": [-0.52, 0.31, 9.1, 9.7, 10.1], "bonds_at_the_saddle": "Ru–P 3.33 Å", "log10_prefactor": 12.5}, {"step": "Ru(PF3)* → Ru* + PF3*", "rev-vdW-DF2": [-0.04, 0.44, 8.1, 8.9, 9.5], "r²SCAN+rVV10": [0.0, 0.52, 7.3, 8.3, 8.9], "optB88-vdW": [-0.04, 0.46, 7.9, 8.8, 9.4], "RPBE": [-0.13, 0.47, 7.9, 8.7, 9.3], "bonds_at_the_saddle": "Ru–F 3.34 Å", "log10_prefactor": 12.8}, {"step": "PF3* → PF2* + F*", "times": "5", "rev-vdW-DF2": [-0.05, 0.91, 3.2, 4.9, 6.1], "r²SCAN+rVV10": [-0.09, 0.92, 3.1, 4.8, 5.9], "optB88-vdW": [-0.01, 0.94, 2.9, 4.6, 5.8], "RPBE": [0.13, 1.07, 1.5, 3.5, 4.9], "bonds_at_the_saddle": "F–P 2.11 Å", "log10_prefactor": 12.9}, {"step": "PF2* → PF* + F*", "times": "5", "rev-vdW-DF2": [-0.2, 0.62, 6.5, 7.6, 8.4], "r²SCAN+rVV10": [-0.28, 0.7, 5.6, 6.9, 7.8], "optB88-vdW": [-0.19, 0.62, 6.5, 7.7, 8.5], "RPBE": [-0.06, 0.73, 5.4, 6.7, 7.6], "bonds_at_the_saddle": "P–F 2.14 Å", "log10_prefactor": 13.1}, {"step": "PF* → F* + P*", "times": "5", "rev-vdW-DF2": [0.04, 0.87, 4.0, 5.6, 6.7], "r²SCAN+rVV10": [-0.04, 0.96, 3.0, 4.8, 6.0], "optB88-vdW": [-0.01, 0.82, 4.6, 6.1, 7.1], "RPBE": [0.21, 0.98, 2.9, 4.7, 5.9], "bonds_at_the_saddle": "F–P 2.16 Å", "log10_prefactor": 13.3}, {"step": "Ru* → Ru(s)", "reaction_energy_eV": {"rev-vdW-DF2": -1.34, "r²SCAN+rVV10": -1.37, "optB88-vdW": -1.26, "RPBE": -1.24}}]}, {"dose": "CH3CH2I", "sum": "3 CH3CH2I(g) + 15 F* → 15 HF(g) + 3 C2* + 3 I*", "steps": [{"step": "CH3CH2I(g) → CH3CH2I*", "times": "3", "rev-vdW-DF2": [-1.43, 0.0, 4.8, 4.8, 4.7], "r²SCAN+rVV10": [-1.64, 0.0, 4.8, 4.8, 4.7], "optB88-vdW": [-1.4, 0.0, 4.8, 4.8, 4.7], "RPBE": [-0.44, 0.0, 4.8, 4.8, 4.7]}, {"step": "CH3CH2I* → C2H4* + H* + I*", "times": "3", "note": "In DFT further bonds parted beyond its top. No minimum was found for CH2CH2I*, whose pieces stand for it.", "rev-vdW-DF2": [-2.09, 0.1, 12.6, 12.7, 12.8], "r²SCAN+rVV10": [-2.39, 0.13, 12.3, 12.5, 12.6], "optB88-vdW": [-1.86, 0.11, 12.5, 12.6, 12.7], "RPBE": [-1.54, 0.17, 12.0, 12.2, 12.3], "bonds_at_the_saddle": "C–H 1.17 Å", "log10_prefactor": 13.6}, {"step": "C2H4* → CH2CH* + H*", "times": "3", "rev-vdW-DF2": [-0.31, 0.28, 11.2, 11.6, 11.8], "r²SCAN+rVV10": [-0.35, 0.28, 11.3, 11.6, 11.9], "optB88-vdW": [-0.27, 0.32, 10.9, 11.3, 11.6], "RPBE": [-0.28, 0.3, 11.1, 11.5, 11.7], "bonds_at_the_saddle": "C–H 1.57 Å", "log10_prefactor": 14.1}, {"step": "CH2CH* → CH2C* + H*", "times": "3", "rev-vdW-DF2": [-0.52, 0.1, 12.7, 12.8, 12.9], "r²SCAN+rVV10": [-0.57, 0.09, 12.8, 12.9, 13.0], "optB88-vdW": [-0.5, 0.12, 12.5, 12.7, 12.8], "RPBE": [-0.49, 0.11, 12.7, 12.8, 12.8], "bonds_at_the_saddle": "C–H 1.52 Å", "log10_prefactor": 13.7}, {"step": "CH2C* → CHC* + H*", "times": "3", "rev-vdW-DF2": [-0.1, 0.81, 6.2, 7.5, 8.4], "r²SCAN+rVV10": [-0.18, 0.77, 6.6, 7.8, 8.7], "optB88-vdW": [0.03, 0.94, 4.8, 6.3, 7.4], "RPBE": [0.05, 0.93, 4.9, 6.4, 7.4], "bonds_at_the_saddle": "C–H 1.48 Å", "log10_prefactor": 14.6}, {"step": "CHC* → C2* + H*", "times": "3", "rev-vdW-DF2": [0.48, 1.31, 0.7, 2.9, 4.5], "r²SCAN+rVV10": [0.42, 1.31, 0.7, 2.9, 4.5], "optB88-vdW": [0.52, 1.35, 0.3, 2.6, 4.2], "RPBE": [0.55, 1.37, 0.0, 2.4, 4.0], "bonds_at_the_saddle": "C–H 1.60 Å", "log10_prefactor": 14.4}, {"step": "F* + H* → HF*", "times": "15", "rev-vdW-DF2": [0.79, 1.14, 1.8, 3.9, 5.3], "r²SCAN+rVV10": [0.95, 1.31, 0.1, 2.4, 4.1], "optB88-vdW": [0.78, 1.16, 1.6, 3.7, 5.2], "RPBE": [0.57, 1.05, 2.9, 4.7, 6.1], "bonds_at_the_saddle": "F–H 1.29 Å", "log10_prefactor": 13.9}, {"step": "HF* → HF(g)", "times": "15", "rev-vdW-DF2": [0.22, 0.22, 11.9, 12.2, 12.3], "r²SCAN+rVV10": [0.33, 0.33, 10.7, 11.2, 11.5], "optB88-vdW": [0.23, 0.23, 11.7, 12.0, 12.2], "RPBE": [-0.04, 0.0, 13.0, 13.1, 13.1], "log10_prefactor": 14.1}]}, {"dose": "H2", "sum": "15 H2(g) + 3 C2* + 3 I* + 5 P* → 3 C2H4(g) + 5 PH3(g) + 3 HI(g)", "steps": [{"step": "H2(g) → H2*", "times": "15", "rev-vdW-DF2": [-0.52, 0.0, 5.8, 5.7, 5.7], "r²SCAN+rVV10": [-0.69, 0.0, 5.8, 5.7, 5.7], "optB88-vdW": [-0.44, 0.0, 5.8, 5.7, 5.7], "RPBE": [-0.28, 0.0, 5.8, 5.7, 5.7]}, {"step": "H2* → 2 H*", "times": "15", "rev-vdW-DF2": [-0.71, 0.04, 13.0, 13.1, 13.1], "r²SCAN+rVV10": [-0.77, 0.02, 13.0, 13.1, 13.1], "optB88-vdW": [-0.67, 0.05, 13.0, 13.1, 13.1], "RPBE": [-0.66, 0.04, 13.0, 13.1, 13.1], "bonds_at_the_saddle": "H–H 1.18 Å", "log10_prefactor": 13.4}, {"step": "C2* + H* → CHC*", "times": "3", "rev-vdW-DF2": [-0.48, 0.82, 4.7, 6.3, 7.4], "r²SCAN+rVV10": [-0.42, 0.89, 4.1, 5.7, 6.9], "optB88-vdW": [-0.52, 0.83, 4.7, 6.3, 7.3], "RPBE": [-0.55, 0.82, 4.8, 6.3, 7.4], "bonds_at_the_saddle": "C–H 1.60 Å", "log10_prefactor": 13.5}, {"step": "CHC* + H* → CH2C*", "times": "3", "rev-vdW-DF2": [0.1, 0.9, 3.8, 5.4, 6.6], "r²SCAN+rVV10": [0.18, 0.94, 3.3, 5.1, 6.3], "optB88-vdW": [-0.03, 0.91, 3.7, 5.4, 6.6], "RPBE": [-0.05, 0.89, 3.9, 5.6, 6.8], "bonds_at_the_saddle": "C–H 1.48 Å", "log10_prefactor": 13.4}, {"step": "CH2C* + H* → CH2CH*", "times": "3", "rev-vdW-DF2": [0.52, 0.62, 6.5, 7.7, 8.5], "r²SCAN+rVV10": [0.57, 0.66, 6.1, 7.3, 8.2], "optB88-vdW": [0.5, 0.62, 6.5, 7.7, 8.5], "RPBE": [0.49, 0.6, 6.7, 7.8, 8.6], "bonds_at_the_saddle": "C–H 1.52 Å", "log10_prefactor": 13.1}, {"step": "CH2CH* + H* → C2H4*", "times": "3", "rev-vdW-DF2": [0.31, 0.59, 6.7, 7.9, 8.7], "r²SCAN+rVV10": [0.35, 0.62, 6.4, 7.6, 8.4], "optB88-vdW": [0.27, 0.59, 6.7, 7.9, 8.7], "RPBE": [0.28, 0.58, 6.8, 8.0, 8.7], "bonds_at_the_saddle": "C–H 1.57 Å", "log10_prefactor": 13.1}, {"step": "C2H4* → C2H4(g)", "times": "3", "rev-vdW-DF2": [1.45, 1.45, 1.4, 4.1, 6.0], "r²SCAN+rVV10": [1.72, 1.72, -1.5, 1.7, 3.9], "optB88-vdW": [1.28, 1.28, 3.3, 5.6, 7.3], "RPBE": [0.53, 0.53, 11.2, 12.2, 12.9], "log10_prefactor": 16.9}, {"step": "H* + I* → HI*", "times": "3", "note": "Its top isn't a converged saddle, but is held where a learned potential's was.", "rev-vdW-DF2": [2.42, 2.42, -12.0, -7.5, -4.3], "r²SCAN+rVV10": [2.64, 2.64, -14.4, -9.5, -6.0], "optB88-vdW": [2.32, 2.32, -11.1, -6.7, -3.7], "RPBE": [2.24, 2.25, -10.3, -6.1, -3.2], "log10_prefactor": 13.7}, {"step": "HI* → HI(g)", "times": "3", "rev-vdW-DF2": [0.78, 0.78, 6.7, 8.0, 8.9], "r²SCAN+rVV10": [0.9, 0.9, 5.5, 7.0, 8.1], "optB88-vdW": [0.77, 0.77, 6.8, 8.1, 9.0], "RPBE": [0.17, 0.17, 13.0, 13.1, 13.1], "log10_prefactor": 14.9}, {"step": "H* + P* → PH*", "times": "5", "rev-vdW-DF2": [0.6, 0.72, 5.9, 7.3, 8.2], "r²SCAN+rVV10": [0.63, 0.82, 4.9, 6.4, 7.5], "optB88-vdW": [0.57, 0.71, 6.1, 7.4, 8.3], "RPBE": [0.51, 0.65, 6.7, 7.9, 8.8], "bonds_at_the_saddle": "P–H 1.91 Å", "log10_prefactor": 13.6}, {"step": "PH* + H* → PH2*", "times": "5", "rev-vdW-DF2": [0.68, 0.91, 2.8, 4.6, 5.8], "r²SCAN+rVV10": [0.76, 0.99, 2.0, 3.9, 5.2], "optB88-vdW": [0.69, 0.83, 3.6, 5.2, 6.4], "RPBE": [0.66, 0.81, 3.8, 5.4, 6.5], "bonds_at_the_saddle": "P–H 1.45 Å", "log10_prefactor": 12.6}, {"step": "PH2* + H* → PH3*", "times": "5", "rev-vdW-DF2": [1.2, 1.25, -2.1, 0.5, 2.4], "r²SCAN+rVV10": [1.35, 1.39, -3.6, -0.7, 1.4], "optB88-vdW": [0.98, 1.06, -0.1, 2.2, 3.8], "RPBE": [0.95, 1.06, 0.0, 2.3, 3.9], "bonds_at_the_saddle": "P–H 1.44 Å", "log10_prefactor": 11.5}, {"step": "PH3* → PH3(g)", "times": "5", "rev-vdW-DF2": [1.64, 1.64, -1.2, 1.6, 3.6], "r²SCAN+rVV10": [1.85, 1.85, -3.4, -0.2, 2.0], "optB88-vdW": [1.61, 1.61, -0.8, 1.9, 3.8], "RPBE": [1.07, 1.07, 4.9, 6.6, 7.9], "log10_prefactor": 16.0}]}]}, "competing_reactions": {"fastest_steps_of_each_reactant_and_ligand": {"Ru(PF3)5*": [{"step": "Ru(PF3)5* → Ru(PF3)5(g)", "rev-vdW-DF2": [0.51, 0.51, 13.0, 13.1, 13.1], "r²SCAN+rVV10": [0.79, 0.79, 10.0, 11.2, 12.1], "optB88-vdW": [0.74, 0.74, 10.5, 11.6, 12.4], "RPBE": [-0.42, 0.0, 13.0, 13.1, 13.1], "log10_prefactor": 17.5}, {"step": "Ru(PF3)5* → Ru(PF3)4* + PF3*", "values": "as above"}], "CH3CH2I*": [{"step": "CH3CH2I* → C2H5* + I*", "note": "In DFT further bonds parted beyond its top.", "rev-vdW-DF2": [-1.63, 0.1, 12.6, 12.7, 12.8], "r²SCAN+rVV10": [-1.84, 0.13, 12.3, 12.5, 12.6], "optB88-vdW": [-1.51, 0.11, 12.5, 12.7, 12.7], "RPBE": [-1.32, 0.16, 12.0, 12.2, 12.4], "bonds_at_the_saddle": "C–I 2.59 Å", "log10_prefactor": 13.6}, {"step": "CH3CH2I* → C2H4* + H* + I*", "values": "as above"}, {"step": "CH3CH2I* → CH3CH2I(g)", "rev-vdW-DF2": [1.43, 1.43, 1.5, 4.0, 5.7], "r²SCAN+rVV10": [1.64, 1.64, -0.8, 2.1, 4.1], "optB88-vdW": [1.4, 1.4, 1.8, 4.3, 6.0], "RPBE": [0.44, 0.44, 12.0, 12.7, 13.1], "log10_prefactor": 16.6}], "H2*": [{"step": "H2* → 2 H*", "values": "as above"}, {"step": "H2* → H2(g)", "rev-vdW-DF2": [0.52, 0.52, 9.1, 9.9, 10.5], "r²SCAN+rVV10": [0.69, 0.69, 7.3, 8.5, 9.3], "optB88-vdW": [0.44, 0.44, 9.9, 10.6, 11.1], "RPBE": [0.28, 0.28, 11.6, 12.0, 12.3], "log10_prefactor": 14.5}], "PF3*": [{"step": "PF3* → PF2* + F*", "values": "as above"}, {"step": "PF3* → PF3(g)", "rev-vdW-DF2": [1.81, 1.81, -1.8, 1.3, 3.5], "r²SCAN+rVV10": [2.24, 2.24, -6.4, -2.5, 0.3], "optB88-vdW": [1.8, 1.8, -1.7, 1.5, 3.6], "RPBE": [1.21, 1.21, 4.6, 6.6, 8.0], "log10_prefactor": 17.2}]}, "the_precursor_alone": {"about": "One dose and purge of the precursor on the clean face at 400 °C, in rev-vdW-DF2's simulation.", "gases_given_off_less_taken_up_per_nm2": {"Ru(PF3)5(g)": -0.051}, "left_on_each_nm2": {"F*": 0.75, "P*": 0.24}, "one_of_its_routes": "Ru(PF3)5(g) → Ru(s) + 15 F* + 5 P*", "steps": [{"step": "Ru(PF3)5(g) → Ru(PF3)5*", "values": "as above"}, {"step": "Ru(PF3)5* → Ru(PF3)4* + PF3*", "values": "as above"}, {"step": "Ru(PF3)4* → Ru(PF3)3* + PF3*", "values": "as above"}, {"step": "Ru(PF3)3* → Ru(PF3)2* + PF3*", "values": "as above"}, {"step": "Ru(PF3)2* → Ru(PF3)* + PF3*", "values": "as above"}, {"step": "Ru(PF3)* → Ru* + PF3*", "values": "as above"}, {"step": "PF3* → PF2* + F*", "times": "5", "values": "as above"}, {"step": "PF2* → PF* + F*", "times": "5", "values": "as above"}, {"step": "PF* → F* + P*", "times": "5", "values": "as above"}, {"step": "Ru* → Ru(s)", "values": "as above"}]}, "by_thermodynamics": {"about": "Each reactant's most favourable overall reaction by itself or with the film, whatever its rate, among the calculated solids and this network's gases, by rev-vdW-DF2's free energy at 300 °C.", "Ru(PF3)5": {"reaction": "Ru(PF3)5(g) → Ru(s) + 5 PF3(g)", "electronic energy, and free energy at 200, 300 and 400 °C with each gas at 1 bar, in eV": {"rev-vdW-DF2": [2.3, -1.19, -1.85, -2.49], "r²SCAN+rVV10": [3.52, 0.03, -0.62, -1.26], "optB88-vdW": [2.31, -1.18, -1.83, -2.47], "RPBE": [1.59, -1.9, -2.55, -3.19]}, "agreement": "The functionals agree on the sign at 300 °C, where they differ by up to 1.93 eV, or 113% of its mean size."}, "CH3CH2I": {"reaction": "CH3CH2I(g) → C(s) + CH4(g) + HI(g)", "electronic energy, and free energy at 200, 300 and 400 °C with each gas at 1 bar, in eV": {"rev-vdW-DF2": [-0.24, -0.93, -1.03, -1.14], "r²SCAN+rVV10": [-0.23, -0.91, -1.02, -1.12], "optB88-vdW": [-0.24, -0.92, -1.03, -1.14], "RPBE": [-0.18, -0.86, -0.97, -1.08]}, "agreement": "The functionals agree on the sign at 300 °C, where they differ by up to 0.06 eV, or 6% of its mean size."}, "H2": "none"}, "decomposition_in_the_gas": {"method": "Single points in Gaussian bases in our DFT code, on PBE0-D3(BJ) structures, for the single steps that a search with the learned potential OrbMol-v2 found likeliest. Saddles have transition-state theory's rates, and bonds that break without one a ceiling, from rejoining at every collision. The rates are for 10 Pa of the vapour in 100 Pa of N2, and are forward ones alone, so less is lost where the products rejoin. Surfaces, chains and routes of several steps aren't counted, and can be far faster. Against 5 measured rates of silanes' and aluminium alkyls' eliminations at high pressure, the rates were off by a mean factor of 18.1 in ωB97M-V, 19.8 in PBE0-D3(BJ) and 86.0 in r²SCAN-D4. As free-energy barriers, in ωB97M-V, 8 differences between them of over 0.2 eV (0.68 on average) were 29% off, and 100% had the right sign. So ωB97M-V missed our pass mark (tenfold, with differences under 50% off and 85% right in sign). No transition metal's rate was checked, nor the slowing at low pressure. These rates aren't in the simulation.", "Ru(PF3)5": {"fastest_at_400_°C": "Ru(PF3)5 → Ru(PF3)4 + PF3", "log10 of a ceiling on the calculated channels' forward rate per second at 200, 300 and 400 °C": {"ωB97M-V": [0.1, 3.6, 5.9], "PBE0-D3(BJ)": [-0.6, 3.0, 5.4], "r²SCAN-D4": [-0.4, 3.1, 5.6], "ωB97M(2)": [-1.1, 2.5, 5.1], "CCSD(T)": [0.0, 3.5, 5.9]}}, "CH3CH2I": {"fastest_at_400_°C": "CH3CH2I → C2H5 + I", "log10 of a ceiling on the calculated channels' forward rate per second at 200, 300 and 400 °C": {"ωB97M-V": [-9.1, -5.1, -2.4], "PBE0-D3(BJ)": [-9.4, -5.3, -2.5], "r²SCAN-D4": [-8.0, -4.2, -1.5], "ωB97M(2)": [-10.2, -6.0, -3.1], "CCSD(T)": [-10.0, -5.8, -3.0]}}, "H2": {"fastest_at_400_°C": "H2 → 2 H", "log10 of a ceiling on the calculated channels' forward rate per second at 200, 300 and 400 °C": {"ωB97M-V": [-39.8, -31.6, -25.8], "PBE0-D3(BJ)": [-38.0, -30.1, -24.5], "r²SCAN-D4": [-39.4, -31.3, -25.6], "ωB97M(2)": [-39.8, -31.6, -25.8], "CCSD(T)": [-40.2, -31.9, -26.1]}}}}, "simulated_growth": {"about": "Simulated every 25 °C. Growth is the metal's atoms a nm² in the last cycle, and counts from 0.15. It's unlimited, as in chemical vapour deposition, if it's over 30 or if a dose of the precursor by itself still deposits over a quarter as much after 200 to 1,900 s of it, on the shared steps, which lack any traps or routes that this cycle's add. That deposit may then still be changing, by tenfold or more. What one reactant deposits otherwise is named at about that share, and etching is a net loss of the metal. Such rates assume an endless supply of gas. Self-limited growth needn't be saturated, since the cycle may clear the residues that stop a reactant by itself. A window is where growth is self-limited, the metal's share of the deposit is within 9 at.% of the film's, the precursor doesn't go on depositing with its residues, and no foreign solid is named. One is named only if it's favoured at the end of every dose (in unlimited growth, of the precursor's), among the elements and the incomplete set of compounds, nearly all binary, that were calculated. The face also has to hold over one atom a nm² of each of its foreign elements, even if only in whole ligands, so a solid may be favoured within a window too. Of several, the one that gains most for each of its atoms is named, though another may be more stable. All four functionals put every checked deposition from a halide, a carbonyl or RuO4 too far uphill, by about half of its enthalpy's mean size, so a lack of growth, or etching, may be false even where they agree.", "rev-vdW-DF2": {"outcomes": {"50 to 650 °C": "no growth of Ru, with solid C favoured"}, "°C": [100, 150, 200, 250, 300, 350, 400], "Ru in a cycle": [0, 0, 0, 0, 0, 0, 0], "Ru from the precursor alone": [0, 0, 0, 0, 0, 0, 0.0098], "at_400_°C_where_the_cycles_give_no_growth": {"left_on_each_nm2": {"I*": 6.8, "C*": 3.7, "C2*": 0.3, "P*": 0.25}, "most_limiting_step": "CH3* + H* → CH4*, in the dose and purge of H2. Its barrier on the bare face is 1.16 eV. Made ten times faster both ways, it raises the growth a few cycles later from 1.2e-05 to 0.00099, the most of 37 tried that pile up no residue. Over the last 20 of 200 more cycles the mean growth is 0.00056 with that haste, and 1.2e-05 without."}}, "r²SCAN+rVV10": {"outcomes": {"50 °C": "no growth of Ru, with solid C favoured", "75 to 100 °C": "no growth of Ru", "125 to 300 °C": "no growth of Ru, with solid C favoured", "325 to 650 °C": "no growth of Ru"}, "°C": [100, 150, 200, 250, 300, 350, 400], "Ru in a cycle": [0, 0, 0, 0, 0, 0, 0], "Ru from the precursor alone": [0, 0, 0, 0, 0.005, 0.017, 0.05], "at_400_°C_where_the_cycles_give_no_growth": {"left_on_each_nm2": {"I*": 6.9, "P*": 4.9, "C*": 0.054}, "most_limiting_step": "The face is still slowly filling with P, of which the doses remove less than they bring."}}, "optB88-vdW": {"outcomes": {"50 to 650 °C": "no growth of Ru, with solid C favoured"}, "°C": [100, 150, 200, 250, 300, 350, 400], "Ru in a cycle": [0, 0, 0, 0, 0, 0, 0], "Ru from the precursor alone": [0, 0, 0, 0.0085, 0.038, 0.11, 0.23], "at_400_°C_where_the_cycles_give_no_growth": {"left_on_each_nm2": {"I*": 6.7, "C*": 2.5, "P*": 0.77}, "most_limiting_step": "The face is still slowly filling with P, of which the doses remove less than they bring."}}, "RPBE": {"outcomes": {"50 to 625 °C": "no growth of Ru, with solid C favoured", "650 °C": "no growth of Ru"}, "°C": [100, 150, 200, 250, 300, 350, 400], "Ru in a cycle": [0, 0, 0, 0, 0, 0, 0], "Ru from the precursor alone": [0, 0, 0, 0, 0, 0, 0], "at_400_°C_where_the_cycles_give_no_growth": {"left_on_each_nm2": {"I*": 4.4, "C*": 2.7}}}, "rev-vdW-DF2, if every adsorbate crowds every other": {"50 to 200 °C": "no growth of Ru, with solid C favoured", "225 to 525 °C": "no growth of Ru", "550 to 650 °C": "no growth of Ru, with solid C favoured"}, "rev-vdW-DF2, if a metal atom can join or leave the film with one halogen, as at a kink": {"50 to 650 °C": "no growth of Ru, with solid C favoured"}}, "one_simulated_cycle": {"about": "Cycle 100 of rev-vdW-DF2's simulation at 400 °C, on each nm². Only the largest amounts are given.", "doses": [{"dose": "Ru(PF3)5", "gases_given_off_less_taken_up": {}, "left_after_its_purge": {"I*": 6.8, "C*": 3.7, "C2*": 0.3, "P*": 0.25}}, {"dose": "CH3CH2I", "gases_given_off_less_taken_up": {"H2(g)": 13, "CH3CH2I(g)": -12, "C2H4(g)": 8.6, "I2(g)": 6.0, "I(g)": 0.19, "C2H2(g)": 0.0053}, "left_after_its_purge": {"I*": 6.9, "C2*": 5.5, "P*": 0.25, "C*": 0.2, "CHC*": 0.14, "CH*": 0.086}}, {"dose": "H2", "gases_given_off_less_taken_up": {"H2(g)": -10, "CH4(g)": 3.0, "C2H4(g)": 2.1, "HI(g)": 0.082}, "left_after_its_purge": {"I*": 6.8, "C*": 3.7, "C2*": 0.3, "P*": 0.25}}]}, "simulated_window_up_to_400_°C": {"rev-vdW-DF2": "none", "r²SCAN+rVV10": "none", "optB88-vdW": "none", "RPBE": "none", "agreement": "No functional has one.", "rev-vdW-DF2, if every adsorbate crowds every other": "none", "rev-vdW-DF2, if a metal atom can join or leave the film with one halogen, as at a kink": "none"}}